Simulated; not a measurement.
{"formula": "SrMgIn", "space_group": "P4/nmm", "property": "plasma frequency and Fermi velocity", "method": {"name": "r²SCAN", "program": "The DFT code and BoltzTraP2 26.3.1", "known_error": "In our tests on 28 metals, its plasma frequencies missed the measured ones by 13% in the median and were mostly too high, most of all in the magnets Fe and FeSn, at 1.7 and 2.6 times the measured."}, "notes": ["BoltzTraP2 interpolated the bands from 288 irreducible k-points. The sums over the Fermi surface are at 300 K, without spin–orbit coupling. The plasma frequency is Drude's, unscreened. All electrons are taken to have one mean free path λ, which isn't calculated. Correlations that make electrons heavier are left out."], "caution": "The crystal's structure or ground state is in some doubt; see the notes after the results.", "structure": {"origin_choice": 2, "cell": {"a": 4.823, "c": 8.046}, "sites": [["Sr", "2c", 0.25, 0.25, 0.3355], ["Mg", "2a", 0.75, 0.25, 0], ["In", "2c", 0.25, 0.25, 0.7782]], "relaxed_in": "r²SCAN", "starting_structure": "a calculated one from the Alexandria database"}, "values": {"plasma_frequency_eV": 3.78, "rms_fermi_velocity_1e5_m_per_s": 5.56, "resistivity_times_mean_free_path_1e-16_ohm_m2": 20.1, "lowest_plasma_frequency_eV": 1.88, "highest_plasma_frequency_eV": 4.44, "resistivity_times_mean_free_path_along_best_axis_1e-16_ohm_m2": 14.7, "resistivity_times_mean_free_path_along_worst_axis_1e-16_ohm_m2": 76.5}, "ground_state": {"method": "r²SCAN", "program": "dft", "energy_above_hull_meV_per_atom": 0, "magnetic_order": "none"}, "notes_on_the_results": {"notes": ["The plasma frequency is 4.44 eV in the ab plane and 1.88 along c, with a root mean square of 3.78. On their own k-mesh, these sums have 0.55 states per eV and atom at the Fermi level.", "The resistivity times λ is 14.7 × 10⁻¹⁶ Ω m² in the ab plane and 76.5 along c, with a harmonic mean of 20.1.", "The remaining notes are on the crystal's structure and ground state.", "Learned potentials relaxed some other structures of this formula and put them higher, and DFT didn't calculate them, so one may still be lower."]}, "run_times": {"this_property": ["r²SCAN single point with band energies, 2 runs (6 atoms, 256 k-points): 16 s (bands at 126 k-points) and 18 s (bands at 50 k-points) on 4 vCPUs (AMD EPYC).", "r²SCAN single point with band energies, 3 runs (6 atoms, 256 k-points): from 7 s to 11 s (both of those: bands at 320 k-points) on 16 vCPUs (AMD EPYC), summing to 26 s.", "BoltzTraP2, band interpolation and Boltzmann transport, 3 runs (6 atoms, 5 bands): from 3 s (50 irreducible k-points) to 4 s (288 irreducible k-points) on 4 vCPUs (Intel Xeon), summing to 11 s.", "Together these used 9.9 vCPU-minutes."]}}